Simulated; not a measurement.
{"formula": "TlMnP3O9", "space_group": "Pnma", "property": "electric field gradients and quadrupole couplings", "method": {"name": "r²SCAN+U (U = 1.7 eV on Mn)", "program": "dft", "known_error": "In our tests on 74 crystals, none a known magnet or with a U, 83 quadrupole couplings lay typically 10% from the measured ones, but small ones can be far off, and in four salts with nearly degenerate d orbitals Fe's Mössbauer splittings were mostly 1.6 to 3 times too large."}, "notes": ["The gradients are for atoms at rest. Vzz is the tensor's principal value of largest size. A coupling is the size of eQVzz/h, for the isotope's tabulated quadrupole moment Q (Stone, IAEA, INDC(NDS)-0833, 2021). A site's number counts its element's sites in the structure's order.", "Spin–orbit coupling is left out, which can move the gradients at and beside Tl. In our tests it moved some heavy elements' by next to nothing, and Bi's in Bi₂Se₃ by over half.", "We haven't compared a gradient at Tl with measurement, so the known error doesn't cover it.", "The gradients are those of the magnetic state, whose order, uneven filling of the orbitals or slight distortion can give a site a gradient or an asymmetry that the structure's symmetry forbids. Where it makes a site's atoms differ, the largest is given. An NQR line leaves out the hyperfine field of that order, which would split it.", "The remaining notes are on the crystal's structure and ground state.", "In our tests on oxides of divalent Mn or Ni, the gap in r²SCAN with a U was mostly too narrow, by up to 1.8 eV.", "With spin–orbit coupling a gap in r²SCAN+U is usually too narrow, so it needn't be nearer the real one than the gap without.", "r²SCAN+U can choose the wrong magnetic order, or give one to a crystal that really has none."], "caution": "Some of these results are doubtful; see the notes after them.", "values": {"sites": {"Tl": {"Vzz_1e21_V_per_m2": -5.47, "asymmetry": 0.38}, "Mn": {"Vzz_1e21_V_per_m2": 0.43, "asymmetry": 0.76, "Vzz_axis": "at 87° to its shortest bond (to O)", "isotope": "55Mn", "quadrupole_coupling_size_MHz": 3.4, "highest_NQR_line_MHz": 0.936}, "P1": {"Vzz_1e21_V_per_m2": -7.4, "asymmetry": 0.69}, "P2": {"Vzz_1e21_V_per_m2": -7.3, "asymmetry": 0.86}, "O1": {"Vzz_1e21_V_per_m2": 9.31, "asymmetry": 0.14, "isotope": "17O", "quadrupole_coupling_size_MHz": 5.76, "highest_NQR_line_MHz": 1.72}, "O2": {"Vzz_1e21_V_per_m2": 13.4, "asymmetry": 0.43, "isotope": "17O", "quadrupole_coupling_size_MHz": 8.3, "highest_NQR_line_MHz": 2.41}, "O3": {"Vzz_1e21_V_per_m2": 8.47, "asymmetry": 0.23, "isotope": "17O", "quadrupole_coupling_size_MHz": 5.24, "highest_NQR_line_MHz": 1.56}, "O4": {"Vzz_1e21_V_per_m2": 8.39, "asymmetry": 0.08, "isotope": "17O", "quadrupole_coupling_size_MHz": 5.19, "highest_NQR_line_MHz": 1.56}, "O5": {"Vzz_1e21_V_per_m2": 8.73, "asymmetry": 0.26, "isotope": "17O", "quadrupole_coupling_size_MHz": 5.4, "highest_NQR_line_MHz": 1.6}, "O6": {"Vzz_1e21_V_per_m2": 12.7, "asymmetry": 0.61, "isotope": "17O", "quadrupole_coupling_size_MHz": 7.83, "highest_NQR_line_MHz": 2.21}}}, "structure": {"cell": {"a": 9.478, "b": 7.361, "c": 12.226}, "sites": [["Tl", "4c", 0.0896, 0.25, 0.0777], ["Mn", "4c", 0.4861, 0.25, 0.7176], ["P", "4c", 0.205, 0.25, 0.5447], ["P", "8d", 0.2466, 0.0472, 0.3493], ["O", "4c", 0.1031, 0.25, 0.6353], ["O", "4c", 0.2896, 0.25, 0.3117], ["O", "4c", 0.3607, 0.25, 0.5657], ["O", "8d", 0.118, 0.051, 0.8698], ["O", "8d", 0.143, 0.5265, 0.2703], ["O", "8d", 0.169, 0.0819, 0.4643]], "relaxed_in": "r²SCAN+U (U = 1.7 eV on Mn)", "starting_structure": "a calculated one from the Materials Project"}, "ground_state": {"method": "r²SCAN+U", "program": "dft", "energy_above_hull_meV_per_atom": 0, "magnetic_order": "antiferromagnetic", "kind_of_order_is_decided_in_this_method": false}, "notes_on_the_results": {"notes": ["By Löwdin's projections, Mn's d orbitals hold 5.18 electrons, and dxy + dx²−y² − (dxz + dyz)/2 − dz² is 0.00, with z along the axis of Vzz. These counts move charge from anions to cations, so they compare only between sites with like neighbours, and to about 0.03 electron. A positive imbalance makes Vzz more positive, but uneven p orbitals, which aren't counted, often outweigh it.", "Where the asymmetry is near 1, Vzz's sign and axis say little.", "The remaining notes are on the crystal's structure and ground state.", "The magnetic order is undecided, since the lowest states are too close to rank with confidence.", "The ground state's band edges weren't searched for again with spin–orbit coupling, so its gap with that may be too wide."]}, "run_times": {"this_property": ["r²SCAN+U single point with electric field gradients (56 atoms, 54 k-points, spin-polarised): 1.8 min on 16 vCPUs (AMD EPYC).", "r²SCAN+U single point (56 atoms, 54 k-points, spin-polarised): 2.1 min on 16 vCPUs (AMD EPYC).", "Together these used 62 vCPU-minutes."]}}